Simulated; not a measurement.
{"film": "amorphous In–Zn oxide (In:Zn = 1:1)", "defect": "one or two trapped holes", "series": "Trapped holes in amorphous In–Zn oxide (In:Zn = 1:1), from site to site", "method": "Plane-wave PAW DFT in our DFT code, at the one k-point (¼, ¼, ¼) and at the film's own fixed lattice. r²SCAN found the structures, with the middle of a smooth cutoff at 330 eV in the searches and then at 540 eV. HSE06, DD-PBE0 and HISS are single points at those structures, at 510 eV. DD-PBE0 has 1/ε∞ = 0.248 of exact exchange, by the film's calculated ε∞, and HISS is a double range-separated hybrid. An even number of electrons was relaxed without spin, and then tested for a lower magnetic state in r²SCAN, but not in the hybrids. \"HSE06, relaxed\" is no single point, but has each structure converged again in HSE06. At each charge DFT relaxed starting structures about the site. Where a first round of those gave a form of the wanted sort, with an even number of electrons, a learned potential proposed more. The lowest form of that sort was taken, which needn't be the lowest in the cell. Where hops were searched, it then settled, step by step, into any lower minimum that it reaches with its charge kept, either over less than 0.2 eV or, if that minimum is no hop away, by a way no higher than its lowest hop. The film wasn't annealed about it. No atom comes or goes, and charge 0 is the perfect film. At +2 two O are bonded, as a peroxide. The first starts lay within about 3.5 Å of the chosen O, and were followed wherever they relaxed to. At +1 one hole is trapped, within 4.2 Å of the chosen O, and may lie on other atoms. A single hole counts as trapped if two atoms have at least 0.45 of its spin in r²SCAN, by Hirshfeld's moments. r²SCAN tends to spread a hole, and to distort the film too little about it. It may find none where a hybrid would, and the hybrids' single points may bind one too weakly. That, or a missed form, would make the correlation energy U too low. So a hole was also relaxed in HSE06 directly, with the metals pushed back from one O near the defect, and the spin set there. It began from r²SCAN's lowest minimum, or from the form with no hole, and r²SCAN's starts may include its result. In \"HSE06, relaxed\", levels and comparisons between sites take the lower of the two forms, unless that hole went over 4.2 Å away. Where it's over 0.1 eV the lower, those comparisons leave out the other methods' values that involve this charge, as a film's means always do. They leave out those values in every method where HSE06's hole didn't stay at the defect, and r²SCAN's lies over 0.2 eV above one that spread or went elsewhere. A formation energy has the Fermi level at the same method's conduction edge and has Kumagai and Oba's correction for a charge's images. A level (q/q′) is the Fermi level at which those charges' lowest forms tie. Unless they say otherwise, levels are counted from the same method's conduction edge in the perfect cell, with its atoms at rest, so a positive one is in the band. The valence edge is that cell's highest filled level, and a level under it means that the holes would rather be in the band. Two charges' forms may lie at different places, and what is calculated from both then includes the energy of that move. The edges are from a 2×2×2 mesh through Γ. Electrons that spread over more than a quarter of the atoms are the band's, and give no value. Atoms' charges and spins, lengths and harmonic wavenumbers are r²SCAN's, the last with all but the defect's own atoms held. A free energy adds the ideal gases, those atoms' modes and an O₂'s spin states, less the chosen O's three modes for each O of the film that those atoms include or replace, and no other change in the film's vibrations or edges. To see whether the glass itself had relaxed, each of r²SCAN's forms was undone and relaxed, which can miss a gain. A form one hop away wasn't, and may include one. It's the end of a hop that was recorded, and others may end lower. In, Ga and Zn count as bonded to O, F or N within 2.65, 2.35 and 2.5 Å, and to Cl within 0.35 more. Two anions are bonded within 2.1 Å, or 2.3 with Cl. A metal's count of O leaves out an added O₂. Its bond to O is broken or made if it passes that length by 0.15 Å on both sides. Coordinates are in Å from the middle of the defect's anions, or from the O that has most of a lone hole, as are a form's distances to the chosen site and to other forms. The film's change leaves out any atom that is added or taken out, with its bonds.", "film's_making": "The film is modelled by 7 cubic, periodic and stoichiometric cells of 162 atoms, with no surface and no hydrogen of their own. A learned potential cooled each from a melt, at 10 K/ps from 1,900 to 700 K, at no pressure. 5 more of this film's cells were dropped for beginning to crystallise. r²SCAN relaxed the cells to zero pressure, though a cube keeps a shear stress of about 1 GPa, and aged them: it put a vacancy (neutral, and +2) or a proton at each O, or a hydride beside each metal atom, relaxed, undid that and relaxed again, and kept any form that was over 0.04 eV lower with no O–O or metal–metal bond. A wider search can still find lower ones. A sputtered or ALD film isn't made so, and its structure may differ.", "known_errors": "At 30 sites of ten such defects in three compositions, r²SCAN's search was repeated with up to twice the starts and other random shakes. Of their 55 forms, 51 kept their energy within 0.05 eV. The other four differed by 0.3 to 0.5 eV (20 to 35% of r²SCAN's mean gap), two each way, so a search can miss a lower form. In cells four times as large, relaxed again in r²SCAN at the lower cutoff and with no new search, 55 formation energies moved by 0.13 eV, and 39 levels by 0.12 (root mean squares; both about 9% of that gap). Those of charged added O, of two holes and of two trapped electrons moved by up to 0.5. One lone hole spread further there. At the same structures, 16 r²SCAN levels differed in VASP by 0.04 eV, and 47 formation energies by 0.08 (root mean squares; 3 and 6% of that gap). From each method's conduction edge, 27 two-electron levels of added O, and of N, F or Cl in an O's place, lay on average 0.60 eV higher in r²SCAN than in the RPA with G₀W₀'s edge, and 0.42 higher in HSE06 (20 and 14% of G₀W₀'s gap). DD-PBE0's and HISS's differed from the RPA's by 2 and 4% of it (root mean squares).", "lab_check": "No energy or level of this defect in an amorphous film was compared with a measurement, so those and their trends with composition are unchecked. We found no sound measured energy of a peroxide of In, Ga or Zn. In crystals, the enthalpies of making Li₂O₂, SrO₂ and BaO₂ from their metals' oxides and O₂ were compared with measured ones, at 298 K and with r²SCAN's harmonic modes. HSE06's were too high by 0.29 eV for each added O (a root mean square; 49% of their size), which misses our bar of 0.2 eV, DD-PBE0's by 49%, HISS's by 41% and r²SCAN's by 27%. HSE06's changes between metals were off by 17% of the measured changes, within our bar of 50%. In crystalline β-Ga₂O₃ a spin resonance is put down to a hole that traps itself on one O, though that is disputed. r²SCAN's search found none there, which is a miss. HSE06's direct relaxation was added after that, and so doesn't count, but traps one, with its level 0.14 eV (3% of the gap) over the valence edge. HSE06's gap of amorphous InGaZnO₄ is 21% under measured ones, and DD-PBE0's and HISS's are 8 to 9% over.", "cell": {"atoms": "In36 Zn36 O90", "side_Å": 12.78, "film's_density_g/cm³": 6.32}, "site": "cell 6, site 129, an O that was chosen for having the largest share of its cell's highest filled level in r²SCAN", "that_O_in_the_perfect_film": {"its_metals_(and_how_many_O_each_has)": "Zn at 1.90 Å (4 O), Zn at 1.92 Å (4 O), In at 2.13 Å (6 O)", "Bader_charge_e": -1.27, "electron's_potential_energy_over_the_mean_at_O_eV": 0.84, "atoms_within_3.5_Å_of_it_xyz": "O 0.00 0.00 0.00; Zn -0.02 0.50 -1.83; Zn -1.18 -1.49 0.24; In -1.11 1.39 1.18; O -2.42 -0.34 1.38; O -0.15 0.12 2.87; O 1.68 1.53 -1.85; O 0.32 2.91 0.71; O -1.70 -2.17 -1.48; In 1.77 -0.48 2.60; Zn 2.95 1.30 -0.33; O -1.77 0.73 -2.75; O 0.74 -0.77 -3.27"}, "cell's_gap_eV": {"r²SCAN": 0.87, "HSE06": 1.94, "DD-PBE0": 2.61, "HISS": 2.83, "HSE06, relaxed": 2.01}, "calculated_static_permittivity_in_the_correction": 14.6, "charges": [{"charge": "+2", "starting_structures": "45, of which 4 shared their charge with a band, or had no bond to hold it", "it_is": "a peroxide ion", "bonds": ["O–O at 1.497 Å"], "its_anions": [{"atom": "O", "its_metals_(and_how_many_O_each_has)": "Zn at 1.99 Å (4 O), In at 2.46 Å (6 O)", "Bader_charge_e": -0.68}, {"atom": "O", "its_metals_(and_how_many_O_each_has)": "In at 2.16 Å (5 O), In at 2.22 Å (5 O)", "Bader_charge_e": -0.76}], "from_the_chosen_site_Å": 2.69, "film's_change": {"furthest_move": "O by 2.32 Å", "move_over_0.5_Å": "4 O, 4 Zn and 1 In", "bonds_broken": "5 In–O and 4 Zn–O", "bonds_made": "6 In–O and 5 Zn–O"}, "atoms_within_3.5_Å_xyz": "O -0.22 0.07 -0.71; O 0.22 -0.07 0.71; Zn -2.19 0.29 -0.93; In 0.83 -2.13 -1.01; In -1.09 -1.46 1.72; Zn 2.26 0.83 -0.86; In 0.59 1.81 1.84; O -2.76 -0.86 0.60; O 2.37 -0.92 -1.52; O -1.42 2.27 1.58; O -0.65 -3.03 0.28; O 1.89 2.50 0.25; O 2.06 0.56 2.58; O 2.06 -2.61 0.76", "its_own_atoms'_wavenumbers_cm⁻¹": [855, 455, 394, 277, 241, 182], "formation_energy_eV": {"r²SCAN": 2.14, "HSE06": 2.46, "DD-PBE0": 3.05, "HISS": 3.44, "HSE06, relaxed": 2.53}, "of_which_the_images'_correction_in_r²SCAN_eV": 0.28}, {"charge": "+1", "starting_structures": "11", "atoms_with_at_least_0.1_of_the_hole's_spin": [{"atom": "O", "its_metals_(and_how_many_O_each_has)": "Zn at 1.89 Å (4 O), Zn at 1.91 Å (4 O), In at 2.14 Å (6 O)", "Bader_charge_e": -1.11, "spin": 0.29}, {"atom": "O", "its_metals_(and_how_many_O_each_has)": "Zn at 1.98 Å (4 O), Zn at 1.99 Å (4 O), In at 2.17 Å (6 O), In at 2.21 Å (6 O)", "Bader_charge_e": -1.17, "spin": 0.22, "from_the_first_Å": 2.67}], "from_the_chosen_site_Å": 0.24, "film's_change": {"furthest_move": "O by 0.24 Å"}, "atoms_within_3.5_Å_xyz": "O 0.00 0.00 0.00; Zn -1.06 -1.52 0.34; Zn 0.16 0.53 -1.82; In -0.92 1.43 1.31; O -2.22 -0.36 1.45; O 1.88 1.47 -1.68; O 0.06 0.11 2.92; O -1.48 -2.20 -1.37; O 0.55 2.88 0.82; O -1.56 0.71 -2.73; O 0.95 -0.78 -3.19; Zn 3.21 1.27 -0.20; In 2.01 -0.50 2.82", "formation_energy_eV": {"r²SCAN": 0.96, "HSE06": 1.65, "DD-PBE0": 1.96, "HISS": 2.28, "HSE06, relaxed": 1.6}, "of_which_the_images'_correction_in_r²SCAN_eV": 0.1, "the_hole_as_it_relaxed_in_HSE06_directly,_with_that_method's_lengths_and_spins": {"atoms_with_at_least_0.1_of_the_hole's_spin": [{"atom": "O", "its_metals_(and_how_many_O_each_has)": "Zn at 1.95 Å (4 O), Zn at 1.96 Å (4 O), In at 2.19 Å (6 O)", "spin": 0.62}, {"atom": "O", "its_metals_(and_how_many_O_each_has)": "Zn at 1.98 Å (4 O), Zn at 2.01 Å (4 O), In at 2.16 Å (6 O), In at 2.18 Å (6 O)", "spin": 0.2, "from_the_first_Å": 2.56}], "from_the_chosen_site_Å": 0.25, "from_the_other_charges'_forms_Å": {"+2": 2.9}, "film's_change": {"furthest_move": "O by 0.25 Å"}, "formation_energy_eV": {"HSE06, relaxed": 1.6}}}], "between_the_charges'_forms_in_r²SCAN_Å": {"+2 and +1": 2.9}, "levels_from_the_conduction_edge_eV": {"(+2/0)": {"r²SCAN": -1.07, "HSE06": -1.23, "DD-PBE0": -1.53, "HISS": -1.72, "HSE06, relaxed": -1.26}, "(+2/+1)": {"r²SCAN": -1.17, "HSE06": -0.81, "DD-PBE0": -1.09, "HISS": -1.15, "HSE06, relaxed": -0.93}, "(+1/0)": {"r²SCAN": -0.96, "HSE06": -1.65, "DD-PBE0": -1.96, "HISS": -2.28, "HSE06, relaxed": -1.6}}, "those_levels_over_the_valence_edge_eV": {"(+2/0)": {"r²SCAN": -0.2, "HSE06": 0.72, "DD-PBE0": 1.09, "HISS": 1.11, "HSE06, relaxed": 0.75}, "(+2/+1)": {"r²SCAN": -0.3, "HSE06": 1.14, "DD-PBE0": 1.53, "HISS": 1.68, "HSE06, relaxed": 1.08}, "(+1/0)": {"r²SCAN": -0.09, "HSE06": 0.29, "DD-PBE0": 0.65, "HISS": 0.55, "HSE06, relaxed": 0.42}}, "correlation_energy_U,_the_second_electron's_level_less_the_first's_eV": {"r²SCAN": 0.21, "HSE06": -0.84, "DD-PBE0": -0.88, "HISS": -1.13, "HSE06, relaxed": -0.67}, "notes": ["At charge +2, the film doesn't go back once the defect is undone, but in r²SCAN stays 0.19 eV over where it began.", "In r²SCAN the level (+2/0) is under the valence edge, so that charge's holes would rather be in the band.", "In r²SCAN the level (+2/+1) is under the valence edge, so that charge's holes would rather be in the band.", "In r²SCAN the level (+1/0) is under the valence edge, so that charge's holes would rather be in the band."], "note_on_the_runs": "A run of rough relaxations has up to four, with the time of all and the steps of the longest.", "run_times": ["rough r²SCAN relaxations of a search, in our DFT code, 31 runs (162 atoms): 67 to 1,569 s each on 4 vCPUs (AMD EPYC, Intel Xeon).", "relaxations with a learned potential, and not DFT (162 atoms): 7 s on one shared H100.", "r²SCAN relaxation and single point, in our DFT code, 4 runs (162 atoms): 166 to 1,752 s each on 8 vCPUs (AMD EPYC, Intel Xeon).", "single points in HSE06, DD-PBE0, HISS, with the search for lower states, in our DFT code, 2 runs (162 atoms): 40 to 131 s each on one H100.", "HSE06 relaxation and single point, in our DFT code, 3 runs (162 atoms): 38 to 60 s each on one H100.", "r²SCAN force constants by finite differences, in our DFT code, 2 runs (162 atoms): 527 to 1,755 s each on 8 vCPUs (AMD EPYC, Intel Xeon).", "rough r²SCAN relaxations of a search, in our DFT code (162 atoms): 49 s on 8 vCPUs (AMD EPYC).", "single points in HSE06, DD-PBE0, HISS, with the search for lower states, in our DFT code (162 atoms): 38 s on one H200.", "HSE06 relaxation and single point, in our DFT code (162 atoms): 18 s on one H200.", "single points in r²SCAN, HSE06, DD-PBE0, HISS, with the search for lower states, in our DFT code (162 atoms): 113 s on one H200.", "single points in HSE06, with the search for lower states, in our DFT code (162 atoms): 34 s on one H200."]}